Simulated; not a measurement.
{"series": "Knocking atoms off bare HfN(100), along the normal", "what_changes": "the kicked atoms", "about": "These values are gathered from the members' own records, and the series may have further members that aren't given here. A pair of members is compared in the methods that have both. The methods disagree on it if two put it in opposite orders, each by more than any stated margin, and it's otherwise too close to tell if one is within that margin. Signs are counted likewise. A percentage is null where the mean size is within the margin. Agreement between methods doesn't show that they're right.", "quantities": [{"quantity": "the least kick that takes it off, in eV", "methods_and_checks": ["Molecular dynamics in r²SCAN in VASP, on few k-points, with each threshold found to within 3%. Where surfaces are compared, each has one site, chosen for its few bonds to the host, and beside a foreign atom if any is. It needn't be the easiest site. A group's atoms all get the same velocity, and the threshold for a recoil of just one of them could be quite different. A sample was searched again in other functionals. Three thresholds in r²SCAN were checked against electron-beam damage. A threshold's largest part is the energy to free an atom, which was checked by 24 elements' cohesive energies, without zero-point or spin–orbit terms. In r²SCAN those are a mean of 0.36 eV (6%) off, and the differences between elements 0.51 eV (25%), of which 94% have the right sign. The three thresholds meet the marks that were set beforehand, and those differences miss theirs, of 20%. Neither check has a surface of this sort, so it's unchecked."], "members": [{"member": "Hf from atom 48, with 5 bonds to N", "r²SCAN": 10.0}, {"member": "N from atom 56, with 5 bonds to Hf", "r²SCAN": 8.93}]}, {"quantity": "the frozen removal energy, in eV", "methods_and_checks": ["In VASP, on few k-points. The energy to take the kicked atoms far away with every atom frozen, theirs and the slab's, as single points on the r²SCAN structure. The slab and the free atoms are each neutral, and each the lowest that a few starting spins led to. The other methods start from r²SCAN's electronic states, and only rVV10 has long-range dispersion. Nothing relaxes, so it's more than a desorption energy. It can't be measured."], "members": [{"member": "Hf from atom 48, with 5 bonds to N", "r²SCAN": 9.47, "r²SCAN+rVV10": 9.9, "PBEsol": 10.74, "RPBE": 8.46}, {"member": "N from atom 56, with 5 bonds to Hf", "r²SCAN": 8.5, "r²SCAN+rVV10": 8.64, "PBEsol": 9.17, "RPBE": 8.09}], "agreement": {"margin": 0.1, "all methods": {"on_each_member's_sign": {"agree": 2, "disagree": 0}, "on_each_pair's_order": {"agree": 1, "disagree": 0}}, "r²SCAN+rVV10 against r²SCAN": {"on_each_member's_sign": {"agree": 2, "disagree": 0}, "on_each_pair's_order": {"agree": 1, "disagree": 0}, "mean_difference": 0.285, "mean_absolute_difference_as_percent_of_the_mean_size": 3.2, "mean_absolute_difference_in_changes_between_members_as_percent_of_their_mean_size": 29.9}, "PBEsol against r²SCAN": {"on_each_member's_sign": {"agree": 2, "disagree": 0}, "on_each_pair's_order": {"agree": 1, "disagree": 0}, "mean_difference": 0.97, "mean_absolute_difference_as_percent_of_the_mean_size": 10.8, "mean_absolute_difference_in_changes_between_members_as_percent_of_their_mean_size": 61.9}, "RPBE against r²SCAN": {"on_each_member's_sign": {"agree": 2, "disagree": 0}, "on_each_pair's_order": {"agree": 1, "disagree": 0}, "mean_difference": -0.71, "mean_absolute_difference_as_percent_of_the_mean_size": 7.9, "mean_absolute_difference_in_changes_between_members_as_percent_of_their_mean_size": 61.9}}}]}